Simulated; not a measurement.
{"formula": "Ba6Bi2PS", "space_group": "P2_1/c", "property": "magnetic ground state among collinear orders", "method": {"name": "r²SCAN+rVV10", "program": "dft", "known_error": "On metals with no moment on V to Ni or in an f shell in our tests, it told rightly whether a magnet has a net moment or is an antiferromagnet in 4 of 7, gave moments to 7 of 18 that have no magnetic order, and made weak magnets' moments several times too large. Its competing phases and elements may have used any of our builds. Put on one zero, their energies agreed within 0.13 meV per atom in nine of ten, but about one magnetic run in fifty ended in another state."}, "notes": ["The moments are spins alone, and a site's is that within a sphere whose radius is about 0.4 of its atom's shortest bond.", "A label such as Ba1 counts that element's sites, in the structure's order.", "The values with spin–orbit coupling rest on a further run, with no atom moved and the spins started along c. All the others leave it out.", "The polarisation is averaged over about 0.1 eV."], "caution": "Some of these results are doubtful; see the notes after them.", "values": {"magnetic_order": "ferromagnetic", "kind_of_order_is_decided_in_this_method": false, "net_moment_μB_per_formula_unit": 0.99, "magnetisation_T": 0.027, "site_moments_μB": {"Ba1": 0.04}, "spin_polarisation_at_fermi_level_percent": 93, "with_spin_orbit": {"net_spin_moment_μB_per_formula_unit": 0.96}, "without_it_on_the_same_k_points": {"net_spin_moment_μB_per_formula_unit": 0.96}, "list_of_orders": [{"order": "parallel spins", "energy_meV_per_magnetic_atom": 0}, {"order": "no moments", "energy_meV_per_magnetic_atom": 11.4}]}, "structure": {"cell": {"a": 7.89, "b": 9.077, "c": 14.119, "beta": 123.77}, "sites": [["Ba", "4e", 0.1304, 0.0417, 0.2497], ["Ba", "4e", 0.2351, 0.6941, 0.0585], ["Ba", "4e", 0.3829, 0.1884, 0.0606], ["Bi", "4e", 0.2939, 0.0952, 0.7481], ["P", "2a", 0, 0, 0], ["S", "2d", 0.5, 0, 0.5]], "relaxed_in": "r²SCAN+rVV10", "starting_structure": "a calculated one from the Alexandria database"}, "ground_state": {"method": "r²SCAN+rVV10", "program": "dft", "energy_above_hull_meV_per_atom": 61}, "notes_on_the_results": {"notes": ["A rougher run with slight opposed spins ended close enough in energy to parallel spins that those may not be the lowest, so the kind of order isn't decided.", "By their coarse meshes of k-points, the list's energies can be several meV off.", "DFT often gives a metal weak moments that the real one lacks, so this one's may not be real.", "This is the lowest state found from nine collinear starts. The list's distances and energies, per Ba, are from rougher runs with fewer k-points, on the structure relaxed from parallel spins. With the two compared states relaxed and with the full k-points, the best other state lies 10.4 meV per Ba higher. Most of the moment lies outside the spheres of the atoms that count as magnetic, so these energies aren't couplings between those atoms' spins. One rougher run, whose opposed spins are slight within the atomic spheres, ended 4.1 meV per Ba above parallel spins, and isn't counted among the other states. So parallel spins may lead by less or not at all.", "It isn't a half-metal: the minority spin has a gap of 1.20 eV, but the Fermi level lies 0.19 eV above it."]}}